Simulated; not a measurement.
{"formula": "NaPu5Cl12", "space_group": "C2/m", "property": "band gap", "method": {"name": "HSE06, without phonons or spin–orbit coupling", "program": "dft"}, "notes": ["HSE06 exaggerates a metal's splitting of the spins, and can make a half-metal of one that really has no such gap, or no moments.", "The calculation keeps the crystal's symmetry, so it could miss a gap that needs orbitals or charges to order, or atoms to pair.", "The remaining notes are on the crystal's structure and ground state.", "A partly filled 5f shell has several states in r²SCAN, and a calculation can end in one that is up to 0.1 eV per atom above the lowest, with another gap and another ranking of the magnetic orders. In our tests, r²SCAN's volumes for metals with moments on plutonium ran from 6% too small to 10% too large. In our tests, r²SCAN put plutonium's dihalides, Pu₂Cl₅ and Pu₂Br₅ 50 to 150 meV per atom below mixtures of the metal and the trihalide. That is doubtful, since a study of the phase diagram of Pu and PuCl₃ found no lower chloride (Los Alamos report LADC-5728).", "The ground state's moments on plutonium are the spins alone, without the orbital moments that spin–orbit coupling brings. The real moments on plutonium, and their order, may be quite different, and in many such metals they vanish.", "DFT can miss strong correlation in the 5f bands of plutonium, so the real states at the Fermi level may be quite different.", "Without a U, r²SCAN+rVV10 can turn an insulating oxide or halide with moments into a metal.", "r²SCAN+rVV10 can give a metal moments that are too large, or that the real one lacks, and can choose the wrong order."], "caution": "Some of these results are doubtful; see the notes after them.", "structure": {"cell": {"a": 8.082, "b": 13.917, "c": 8.774, "beta": 108.01}, "sites": [["Na", "2a", 0, 0, 0], ["Pu", "2d", 0, 0.5, 0.5], ["Pu", "4g", 0, 0.3331, 0], ["Pu", "4h", 0, 0.1672, 0.5], ["Cl", "4i", 0.2085, 0, 0.6249], ["Cl", "4i", 0.3796, 0, 0.1354], ["Cl", "8j", 0.2089, 0.3335, 0.6256], ["Cl", "8j", 0.1216, 0.1667, 0.8647]], "relaxed_in": "r²SCAN+rVV10", "starting_structure": "a calculated one from the Alexandria database"}, "values": {"band_gap_eV": 0.0, "gap_of_one_spin_eV": 6.35}, "ground_state": {"method": "r²SCAN+rVV10", "program": "dft", "energy_above_hull_meV_per_atom": 75, "band_gap_eV": 0.0, "band_gap_with_spin_orbit_eV": 0.0, "magnetic_order": "ferromagnetic"}, "notes_on_the_results": {"notes": ["The bands touch, cross or nearly do, so any gap is under 0.05 eV.", "The band edges aren't followed once the gap has closed, so how far the bands overlap or have crossed is unknown.", "It is a half-metal in HSE06: the minority spin has a gap of 6.35 eV, with the Fermi level about 4.7 eV above the gap's lower edge.", "In r²SCAN+rVV10 it is a half-metal too.", "The remaining notes are on the crystal's structure and ground state.", "The crystal's relaxation moved far from the starting structure.", "The crystal's strongest bonds, judged by their lengths, formed layers before its relaxation, and now form a three-dimensional network."], "on_the_method": {"known_error": "In our tests HSE06 and r²SCAN disagreed on which magnets are half-metals, as on Co₂MnSi and Co₂FeSi, and we have no test of one spin's gap against measurement."}}, "run_times": {"this_property": ["HSE06 single point with band energies, 3 runs (18 atoms, 36 k-points, bands at 8 k-points, spin-polarised): 32 to 47 min each on 32 vCPUs (Intel Xeon), summing to 2.1 h.", "PBEsol+U single point, 3 runs (18 atoms, 8 k-points, spin-polarised): 33 to 59 s each on 4 vCPUs (Intel Xeon), summing to 2.5 min.", "PBEsol+U search for the lowest filling of the orbitals (18 atoms, 8 k-points, spin-polarised, light settings): 6.5 min on 4 vCPUs (Intel Xeon).", "HSE06 single point with band energies, with its SCF unconverged, 2 runs (18 atoms, 36 k-points, bands at 8 k-points, spin-polarised): 5.6 to 7.5 min each on 32 vCPUs (Intel Xeon).", "Together these used 73 vCPU-hours."]}}